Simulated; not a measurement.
{"formula": "ScMnNiGe2", "space_group": "I-4m2", "property": "magnetic moments under pressure", "method": {"name": "r²SCAN, from cells of slightly less and more volume with the shape and atoms relaxed, at 0 K", "program": "dft", "known_error": "In our tests of r²SCAN on three strongly magnetic metals, the net moment's fall with pressure was within 12% of the measured one in two of them, but three times too small in YFe₂, and in 29 crystals whose d ln m/d ln V was 1 or more, another meta-GGA found no magnetic order in half, and typically differed by a factor of two in the rest."}, "notes": ["The remaining notes are on the crystal's structure and ground state.", "r²SCAN can give a metal moments that are too large, or that the real one lacks, and can choose the wrong order."], "caution": "The crystal's structure or ground state is in some doubt; see the notes after the results.", "values": {"log_moment_slope_with_log_volume": 0.6, "hydrostatic_bulk_modulus_GPa": 114}, "structure": {"cell": {"a": 3.861, "c": 10.58}, "sites": [["Sc", "2a", 0, 0, 0], ["Mn", "2c", 0, 0.5, 0.25], ["Ni", "2d", 0, 0.5, 0.75], ["Ge", "4e", 0, 0, 0.3867]], "relaxed_in": "r²SCAN", "starting_structure": "a guess, made by putting other elements into a known structure and scaling its cell"}, "ground_state": {"method": "r²SCAN", "program": "dft", "energy_above_hull_meV_per_atom": 53, "magnetic_order": "antiferromagnetic"}, "notes_on_the_results": {"notes": ["With 2% less and more volume (steps of 0.02 in ln V), and the shape and atoms relaxed, in the same magnetic order, the pressure changes by +2.37 and −2.17 GPa, which is a bulk modulus of 114 GPa. Each 1% of volume changes a by 0.38% and c by 0.25%.", "The integral of the spin density's size, which is 0.86 μB per atom, changes by −1.25% when squeezed and by +1.17% when stretched, so d ln m/d ln V is 0.60.", "The remaining notes are on the crystal's structure and ground state.", "A non-collinear magnetic order, of which none was calculated, is likely to be lower.", "In its magnetic order, a distortion strains the crystal by up to 0.5% and shifts atoms by up to 0.01 Å, which is averaged out in the structure that is given."]}, "run_times": {"this_property": ["r²SCAN relaxation in a fixed cell, 6 runs (20 atoms, 320 k-points, spin-polarised): from 58 s (1 step) to 83 s (3 steps) on 16 vCPUs (AMD EPYC), summing to 7.3 min."]}}